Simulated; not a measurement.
{"material": "amorphous B₄₆N₄₆H₈ at 2.975 g/cm³", "nominal_atomic_percent": {"B": 46.0, "H": 8.0, "N": 46.0}, "how_its_cells_were_made": "Learned potentials (NEPs) cooled 6 melts of about 106 atoms (starting temperature 4000 K) at 140 to 560 K/ps, at the stated density. Of several coolings of each, the amorphous one of lowest energy was annealed by the learned potential PET-MAD. The amorphous ones were 3 from NEP89. VASP, in r²SCAN+rVV10 without spin, then relaxed each glass's atoms at 0 K. Springs hindered gas molecules from forming while it was hot. The density is an input. So fast a quench leaves far more dangling bonds than a real film has, and the composition may really crystallise or unmix.", "cell": "Number 3 of 3. One cell's values scatter about the glass's.", "atoms_in_the_cell": {"B": 50, "H": 9, "N": 49}, "structure": {"method": "A learned potential's quench, last relaxed in r²SCAN+rVV10 by our DFT code.", "cubic_cell_side_angstrom": 8.836, "positions_angstrom": {"B": [[5.42, 8.49, 7.49], [2.64, 4.77, 8.38], [6.17, 4.49, 7.85], [2.45, 0.29, 7.81], [4.49, 2.53, 2.42], [0.25, 7.13, 5.26], [4.28, 0.75, 0.61], [8.47, 8.0, 1.78], [3.96, 0.27, 2.82], [4.68, 1.08, 4.63], [6.95, 7.32, 5.93], [1.78, 8.33, 3.73], [0.17, 1.44, 4.67], [4.79, 6.08, 6.47], [4.98, 6.24, 4.4], [6.75, 3.31, 1.32], [6.61, 2.43, 3.83], [5.23, 7.46, 2.04], [2.76, 1.54, 5.99], [5.96, 2.0, 7.96], [2.58, 4.32, 2.95], [8.6, 1.42, 0.92], [1.38, 6.21, 0.99], [4.88, 4.55, 4.04], [1.21, 5.62, 3.36], [4.38, 3.16, 8.82], [2.53, 6.21, 4.76], [7.98, 5.5, 1.94], [2.19, 2.46, 1.26], [0.31, 3.78, 0.32], [7.1, 7.22, 3.53], [0.18, 3.25, 2.72], [1.78, 8.79, 0.95], [7.81, 6.48, 7.12], [5.28, 5.43, 0.71], [3.69, 7.19, 8.76], [6.39, 0.87, 2.07], [2.27, 1.97, 3.75], [8.5, 4.04, 6.72], [8.28, 4.75, 4.58], [3.54, 8.0, 6.18], [7.47, 8.6, 7.88], [5.45, 3.34, 6.02], [6.87, 5.04, 5.43], [8.58, 1.74, 7.25], [3.93, 3.52, 7.15], [1.84, 3.9, 5.47], [6.81, 1.13, 5.85], [1.76, 2.94, 7.72], [1.6, 6.92, 7.34]], "H": [[6.07, 5.59, 8.54], [3.45, 4.71, 1.19], [6.22, 4.94, 2.66], [3.05, 7.2, 2.57], [8.15, 1.48, 3.01], [4.47, 4.64, 2.26], [8.45, 5.76, 8.75], [7.47, 7.07, 0.48], [4.21, 2.79, 6.09]], "N": [[1.8, 3.01, 2.69], [8.11, 0.98, 8.34], [0.91, 7.69, 1.17], [5.67, 7.06, 3.36], [6.5, 4.82, 1.7], [3.84, 1.58, 3.43], [5.25, 0.79, 8.35], [6.57, 8.64, 6.61], [3.0, 8.15, 2.97], [1.35, 7.0, 4.27], [6.28, 2.31, 6.63], [3.83, 0.54, 5.64], [3.12, 8.62, 0.25], [2.1, 5.61, 2.19], [7.79, 6.91, 2.31], [2.3, 6.25, 8.52], [7.4, 7.27, 8.34], [3.81, 2.18, 1.06], [0.34, 4.18, 5.51], [7.82, 7.5, 4.73], [4.54, 7.31, 7.44], [4.03, 4.58, 0.36], [4.97, 4.58, 6.92], [8.72, 4.77, 3.14], [6.06, 2.35, 2.34], [8.21, 2.3, 3.68], [0.06, 5.29, 0.69], [8.41, 1.28, 5.91], [0.19, 3.14, 7.68], [4.68, 6.71, 1.01], [4.13, 3.95, 2.91], [8.33, 2.95, 1.3], [7.35, 4.88, 6.97], [2.53, 4.06, 6.97], [5.95, 3.76, 4.66], [2.23, 8.1, 6.83], [6.03, 3.22, 8.79], [0.41, 6.65, 6.63], [7.75, 0.47, 1.83], [1.83, 3.57, 0.27], [2.28, 1.6, 7.35], [5.11, 0.1, 1.91], [1.28, 0.77, 3.94], [2.29, 2.54, 5.1], [2.24, 4.87, 4.34], [1.29, 1.26, 1.05], [5.95, 6.23, 5.55], [3.7, 6.69, 5.35], [6.1, 1.2, 4.51]]}}, "density": {"method": "It's an input.", "g_per_cm3": 2.97}, "pressure": {"method": "The static pressure at that density, in r²SCAN+rVV10 by our DFT code.", "known_error": "It was within 1.5 GPa of VASP's in 19 films. It depends on the quench, and isn't a prediction of a deposited film's stress.", "caution": "Some of these results are doubtful; see the notes after them.", "gpa": 11.4, "notes_on_the_results": {"caution": ["At this density the quenched network is strongly compressed, so the values below aren't those of a film that is free of stress."]}}, "thermal_conductivity": {"method": "Calculated by the harmonic theory of Allen and Feldman, in r²SCAN+rVV10 without spin, by our plane-wave PAW DFT code. That relaxed the cell's atoms again at its volume, to 0.003 eV/Å, and found its force constants by perturbation theory, at 500 eV and the k-point (¼, ¼, ¼). They were interpolated to 4×4×4 wavevectors, with the long-ranged forces of the Born charges. A mode's diffusivity sums its couplings to the others by the heat flux, and we gave that sum's delta function a Gaussian's standard deviation of 2.5 meV, which is four spacings of the lower half of the modes. The modes have Bose–Einstein statistics, and the structure is frozen at every temperature. Anharmonicity, the long free paths of sound waves, any electrons' heat and a film's interfaces are left out.", "known_error": "It failed its check, and can read far too low. For 17 films of silicon nitride, silicon and carbon at room temperature, it gave a median 0.7 of the measured value, and 0.4 to 1.0 for eight in ten. It told them apart no better than one constant does. Hydrogenated silicon came out at a third of the measured value, and a bulk diamond-like carbon at under a tenth. Three carbon films read 0.8 to 1.5 at room temperature, and 0.4 to 0.9 at 100 K.", "cautions": ["Some of these results are doubtful; see the notes after them."], "at_300_k_w_per_m_k": 2.07, "along_x_y_and_z_at_300_k_w_per_m_k": [2.0, 2.23, 1.99], "by_temperature_w_per_m_k": {"100 K": 0.485, "150 K": 0.91, "200 K": 1.34, "250 K": 1.74, "300 K": 2.07, "400 K": 2.59, "500 K": 2.93, "600 K": 3.16}, "notes_on_the_results": {"cautions": ["In this cell, halving or doubling the Gaussian changes the value at 300 K by 12%.", "In this cell, halving or doubling the Gaussian changes the value at 100 K by 40%."]}}, "dielectric_response": {"method": "Perturbation theory in r²SCAN+rVV10 by our DFT code, on a shifted 2×2×2 mesh, with the ions' part from the harmonic modes at Γ. One soft mode can dominate that part in a cell.", "known_error": "These weren't checked against measurements, and defect levels in a quenched cell's gap can inflate them. In 16 cells the electronic constant was a median 7% above that of a method in VASP, and the static one 11%.", "electronic_dielectric_constant": 4.92, "static_dielectric_constant": 8.41, "mean_born_charges_e": {"B": 2.04, "H": 0.31, "N": -2.14}}, "notes_on_the_results": {"remarks": ["3 of the 6 melts ended with crystallites or stacked layers, and are left out."]}, "run_times": ["r²SCAN+rVV10 relaxation, perturbation theory with a field and Allen–Feldman sums in our DFT code (108 atoms): 487 s on 16 vCPUs (AMD EPYC)."]}